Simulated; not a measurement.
{"formula": "Ag5Zn2Al2", "space_group": "P-1", "property": "Bader charges", "method": {"name": "r²SCAN, with Bader's analysis of the density", "program": "our DFT code", "known_error": "In our tests on over 100 crystals, our DFT code's and VASP's mean charges of an element differed by 0.01 e in the median, and by about 0.3 e at most, in perchlorates, where our DFT code's match a calculation with all the electrons."}, "notes": ["Sites are numbered by element in the order of the structure's list, and are given only where an element's atoms differ by 0.05 e or more.", "A Bader charge is not an oxidation state: in a salt it's usually smaller, and in an alloy it also counts how the atoms share the space.", "Our own script averages the atoms' charges, and gives any maximum of the density on a bond between two like atoms of a non-metal or metalloid to those atoms.", "Electrons between the atoms, as in an electride, count as an atom's unless the density has a maximum there."], "values": {"mean_charges_e": {"Ag": -0.47, "Zn": 0.16, "Al": 1.0}, "charges_of_unlike_sites_e": {"Ag1": -0.48, "Ag2": -0.4, "Ag3": -0.53}, "mean_basin_volumes_Å3": {"Ag": 19.0, "Zn": 14.3, "Al": 12.0}}, "structure": {"cell": {"a": 4.834, "b": 5.059, "c": 6.704, "alpha": 72.07, "beta": 70.94, "gamma": 85.61}, "sites": [["Ag", "1a", 0, 0, 0], ["Ag", "2i", 0.1859, 0.5912, 0.7723], ["Ag", "2i", 0.2534, 0.6642, 0.3137], ["Zn", "2i", 0.3011, 0.1558, 0.5696], ["Al", "2i", 0.3916, 0.214, 0.1249]], "relaxed_in": "r²SCAN", "starting_structure": "a calculated one from the Alexandria database"}, "ground_state": {"method": "r²SCAN", "program": "our DFT code", "energy_above_hull_meV_per_atom": 44, "magnetic_order": "none"}, "run_times": {"this_property": ["Our DFT code, r²SCAN single point with Bader charges (9 atoms, 624 k-points): 22 s on 16 vCPUs (AMD EPYC)."]}}